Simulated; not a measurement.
{"material": "amorphous Sr₀.₇La₀.₃O₀.₇N₀.₃ on monolayer WS₂", "family": "amorphous insulators on monolayer channels", "design": {"channel": "WS2", "host": "Sr", "guest": "La", "share": 0.3, "nitrogen": 0.3}, "what": "one periodic stack of amorphous Sr₀.₇La₀.₃O₀.₇N₀.₃ and monolayer WS₂, with two interfaces", "formula": "La16Sr38W12H8N18O39S24", "method": "A stack is periodic, with one perfect trigonal prismatic sheet of 12 formula units between the two faces of a film of the insulator. The film was melted and quenched alone by the learned potential PET-MAD, with every mass set to 25 u, and four hydrogens on each face, which extra anions balance (two H₂O in an oxide). Restraints kept it within 21 Å, the anions apart, and each hydrogen on an anion near its face. That potential, with D3's dispersion, laid the sheet on the film and set the stack's height. Then r²SCAN+rVV10 relaxed its atoms for up to about eight steps at Γ, and r²SCAN at one other k-point lined up the sheet and the film's middle by the potentials at their atoms. The insulator's edges are medians over 6 cells of the glass alone, which PET-MAD quenched and r²SCAN relaxed. They are from PBE0 with 1/ε∞ of exact exchange, in one snapshot of PET-MAD's zero-point and 300 K vibrations. The sheet is cut from the 2H crystal, as r²SCAN+rVV10 relaxes that. Its edges are the free sheet's in HSE06, each moved as spin–orbit coupling moves r²SCAN's. The code is our DFT code, but for the crystal, the spin–orbit shifts and the glass's ε∞, which are VASP's.", "check_against_measurements": {"summary": "This method failed its check, against 20 barriers for holes by photoemission on MoS₂ and WS₂ of one or more layers. A change of insulator was 1.31 eV off (root mean square), where 0.5 was allowed and predicting no change gives 1.28. The values were 1.0 eV off, and the worst, one each of TiO₂ and ZnO, 2.5 eV. Three changes of channel on silica were 0.95 eV off, against 0.57. Six conduction edges by internal photoemission were from 0.4 eV too low to 1.4 eV too high. These figures are from before hydrogen was tethered to the anions in the melt. The channel's gap, which the barrier for electrons subtracts, is unchecked, as are the density, the permittivity and the bonds.", "properties": {}}, "caveats": ["The barriers rest on the dipoles of the film's faces, which the potential and the assumed amount of hydrogen set, and the standard errors leave that out. The potential feels no long-range field, and nothing keeps a film unpolarised. So a stack's barriers are for the film's middle, between faces whose own can differ by 2 eV. An insulator that is grown on a sheet may meet it quite differently, and its screening of the sheet's gap isn't included.", "A stack has a gap if r²SCAN gives it over 0.3 eV at its one k-point. The others are averaged in, and the mean is unsound if they are the majority.", "By our own rule, a cell is partly crystallised if its cations' strongest Bragg peak is over half a perfect crystal's. Glassy ones have 0.15 to 0.4 of it, and some lie between.", "The hybrid's gaps of these glasses can miss those of real films by about 2 eV either way. Silica's is 9.9 eV against a measured 8.9 (Afanas'ev and Stesmans, 2000).", "The quick quench leaves defects in some films, such as molecules of water, or silicon with under four anions."], "caution": "Some of these results are doubtful; see the notes after them.", "this_stack": {"electron_barrier_ev": null, "hole_barrier_ev": null, "r2scan_gap_at_one_k_point_ev": 0.015}, "mean_of_all_stacks": {"electron_barrier_ev": null, "hole_barrier_ev": null, "percent_with_a_gap": 0.0}, "partly_crystallised": false, "strongest_bragg_peak_of_the_cations": 0.449, "closest_pair_across_without_hydrogen": {"atoms": "S–N", "angstrom": 3.11}, "hydrogens_on_no_anion": 0, "oxygens_with_two_or_more_hydrogens": 0, "quench_ps": 15.0, "structure_from_learned_potential": {"lattice_angstrom": [[10.97, 0.0, 0.0], [-5.485, 9.5, 0.0], [0.0, 0.0, 27.857]], "sites_fractional": [["W", 0.1405, 0.644, 0.0484], ["S", 0.8078, 0.3111, 0.9917], ["S", 0.8072, 0.3107, 0.1037], ["W", 0.3053, 0.9746, 0.0471], ["S", 0.9724, 0.6414, 0.9925], ["S", 0.9729, 0.643, 0.1046], ["W", 0.1405, 0.1424, 0.048], ["S", 0.8069, 0.8104, 0.992], ["S", 0.8077, 0.8102, 0.1043], ["W", 0.3069, 0.4758, 0.0482], ["S", 0.9734, 0.1437, 0.9921], ["S", 0.9741, 0.1429, 0.1041], ["W", 0.4746, 0.8106, 0.0486], ["S", 0.1396, 0.4768, 0.9925], ["S", 0.1401, 0.4775, 0.1039], ["W", 0.473, 0.3113, 0.0467], ["S", 0.1393, 0.975, 0.9914], ["S", 0.1405, 0.9759, 0.1041], ["W", 0.6403, 0.6432, 0.0482], ["S", 0.3048, 0.309, 0.9913], ["S", 0.3074, 0.3093, 0.1039], ["W", 0.807, 0.9769, 0.0485], ["S", 0.4736, 0.6437, 0.9922], ["S", 0.4733, 0.6426, 0.1043], ["W", 0.6406, 0.1431, 0.0471], ["S", 0.3088, 0.8084, 0.9922], ["S", 0.3072, 0.8114, 0.1042], ["W", 0.8057, 0.4767, 0.0481], ["S", 0.4734, 0.1427, 0.9906], ["S", 0.4702, 0.1428, 0.1013], ["W", 0.9739, 0.8099, 0.0483], ["S", 0.6408, 0.4784, 0.991], ["S", 0.6391, 0.4756, 0.1042], ["W", 0.9734, 0.3097, 0.0483], ["S", 0.6405, 0.9763, 0.9916], ["S", 0.6413, 0.9786, 0.1048], ["Sr", 0.0546, 0.4418, 0.6087], ["Sr", 0.747, 0.785, 0.7768], ["Sr", 0.3566, 0.106, 0.6264], ["Sr", 0.0485, 0.7676, 0.6044], ["O", 0.2459, 0.0277, 0.2276], ["O", 0.2642, 0.7307, 0.2235], ["La", 0.6963, 0.4076, 0.532], ["Sr", 0.6781, 0.9003, 0.3052], ["N", 0.5302, 0.6733, 0.455], ["O", 0.8543, 0.3419, 0.4849], ["La", 0.4769, 0.2206, 0.7496], ["O", 0.9559, 0.7846, 0.7971], ["O", 0.0617, 0.1263, 0.2854], ["N", 0.5638, 0.002, 0.2446], ["O", 0.5334, 0.9998, 0.4624], ["La", 0.8277, 0.5215, 0.7817], ["Sr", 0.5451, 0.496, 0.8645], ["O", 0.124, 0.671, 0.6723], ["N", 0.5938, 0.1987, 0.5788], ["N", 0.1301, 0.7364, 0.8925], ["Sr", 0.7142, 0.4414, 0.6493], ["O", 0.1224, 0.0111, 0.6644], ["O", 0.7374, 0.9932, 0.7998], ["O", 0.7453, 0.4392, 0.3584], ["Sr", 0.3267, 0.5779, 0.3602], ["N", 0.8821, 0.1941, 0.6407], ["O", 0.2197, 0.3419, 0.4047], ["O", 0.454, 0.3185, 0.6776], ["La", 0.3589, 0.931, 0.285], ["N", 0.2881, 0.472, 0.8875], ["O", 0.0876, 0.4824, 0.3204], ["O", 0.2185, 0.4743, 0.5358], ["Sr", 0.659, 0.1883, 0.8444], ["Sr", 0.3083, 0.2905, 0.2478], ["Sr", 0.1961, 0.2313, 0.7066], ["La", 0.0373, 0.6211, 0.4914], ["Sr", 0.913, 0.1207, 0.2173], ["Sr", 0.9884, 0.9082, 0.3996], ["O", 0.8284, 0.2792, 0.2345], ["N", 0.5646, 0.3222, 0.2525], ["O", 0.5829, 0.4732, 0.7824], ["O", 0.6915, 0.7415, 0.863], ["Sr", 0.7298, 0.0882, 0.5216], ["O", 0.884, 0.2257, 0.8737], ["O", 0.2641, 0.1741, 0.7852], ["O", 0.4423, 0.8259, 0.3451], ["N", 0.5408, 0.338, 0.4624], ["Sr", 0.041, 0.5053, 0.236], ["La", 0.9831, 0.4681, 0.8879], ["La", 0.1513, 0.5283, 0.7352], ["O", 0.9126, 0.8725, 0.5766], ["N", 0.0087, 0.0119, 0.8811], ["O", 0.457, 0.5543, 0.2805], ["O", 0.7728, 0.1211, 0.3553], ["Sr", 0.4887, 0.5598, 0.7182], ["Sr", 0.0727, 0.9722, 0.5062], ["N", 0.7581, 0.8157, 0.2345], ["N", 0.279, 0.488, 0.6643], ["N", 0.0609, 0.5509, 0.8126], ["La", 0.329, 0.8944, 0.4058], ["Sr", 0.6805, 0.2421, 0.4208], ["Sr", 0.1212, 0.256, 0.8336], ["La", 0.9951, 0.6068, 0.3537], ["O", 0.7786, 0.7706, 0.3488], ["O", 0.6238, 0.547, 0.5832], ["Sr", 0.3676, 0.7461, 0.6469], ["Sr", 0.0275, 0.0998, 0.6045], ["Sr", 0.3716, 0.4216, 0.5942], ["O", 0.2329, 0.0292, 0.4369], ["Sr", 0.0229, 0.2486, 0.3455], ["La", 0.7852, 0.9817, 0.8819], ["N", 0.4208, 0.9698, 0.8217], ["N", 0.3716, 0.6742, 0.7686], ["O", 0.1434, 0.8543, 0.3435], ["O", 0.4488, 0.0072, 0.6874], ["Sr", 0.3967, 0.0924, 0.5104], ["Sr", 0.4886, 0.729, 0.2148], ["Sr", 0.8454, 0.1698, 0.7337], ["O", 0.6089, 0.8273, 0.6927], ["Sr", 0.6682, 0.91, 0.4158], ["Sr", 0.6831, 0.579, 0.4126], ["Sr", 0.0557, 0.8196, 0.7173], ["Sr", 0.7326, 0.7551, 0.516], ["Sr", 0.3962, 0.7477, 0.5143], ["O", 0.7702, 0.4639, 0.8645], ["Sr", 0.3746, 0.4329, 0.4774], ["La", 0.6833, 0.5728, 0.2803], ["O", 0.9086, 0.5326, 0.5772], ["Sr", 0.3611, 0.2278, 0.3891], ["Sr", 0.0467, 0.2975, 0.471], ["Sr", 0.0101, 0.8843, 0.2724], ["O", 0.173, 0.6538, 0.4193], ["N", 0.7113, 0.2838, 0.757], ["O", 0.073, 0.2965, 0.7567], ["O", 0.4671, 0.1056, 0.3513], ["N", 0.9023, 0.7089, 0.461], ["Sr", 0.1882, 0.9654, 0.8355], ["La", 0.6123, 0.1974, 0.1971], ["Sr", 0.9015, 0.7384, 0.8892], ["La", 0.6459, 0.061, 0.6318], ["O", 0.1431, 0.3458, 0.206], ["O", 0.7999, 0.6578, 0.6974], ["O", 0.5854, 0.8649, 0.5778], ["La", 0.3027, 0.7149, 0.8471], ["O", 0.2509, 0.1787, 0.5595], ["La", 0.6865, 0.246, 0.3072], ["N", 0.2101, 0.8206, 0.5355], ["N", 0.8898, 0.0351, 0.4719], ["O", 0.9244, 0.6267, 0.2756], ["La", 0.515, 0.9148, 0.7554], ["Sr", 0.7236, 0.7666, 0.6321], ["H", 0.7771, 0.7972, 0.1998], ["H", 0.2615, 0.7777, 0.1945], ["H", 0.2322, 0.0053, 0.1938], ["H", 0.1658, 0.3779, 0.1733], ["H", 0.3495, 0.5497, 0.9116], ["H", 0.052, 0.0569, 0.9135], ["H", 0.1736, 0.7907, 0.9235], ["H", 0.2373, 0.3941, 0.9127]]}, "structure_after_r2scan": {"lattice_angstrom": [[10.97, 0.0, 0.0], [-5.485, 9.5, 0.0], [0.0, 0.0, 27.857]], "sites_fractional": [["W", 0.1071, 0.639, 0.0495], ["S", 0.7822, 0.308, 0.9925], ["S", 0.7818, 0.3077, 0.1047], ["W", 0.2802, 0.9708, 0.0487], ["S", 0.9461, 0.6383, 0.9911], ["S", 0.9449, 0.6394, 0.1073], ["W", 0.1189, 0.1401, 0.0486], ["S", 0.7827, 0.805, 0.992], ["S", 0.7838, 0.8064, 0.1047], ["W", 0.2824, 0.4727, 0.0492], ["S", 0.9455, 0.137, 0.9938], ["S", 0.9452, 0.1347, 0.1043], ["W", 0.4605, 0.8115, 0.0496], ["S", 0.1143, 0.4738, 0.9935], ["S", 0.114, 0.4733, 0.1053], ["W", 0.4499, 0.3098, 0.0483], ["S", 0.1163, 0.972, 0.9921], ["S", 0.1151, 0.972, 0.1049], ["W", 0.6162, 0.6371, 0.049], ["S", 0.2824, 0.308, 0.9919], ["S", 0.2837, 0.307, 0.1052], ["W", 0.7694, 0.9682, 0.0486], ["S", 0.4503, 0.6391, 0.9933], ["S", 0.4496, 0.6372, 0.1055], ["W", 0.6149, 0.1379, 0.0484], ["S", 0.2848, 0.8032, 0.9946], ["S", 0.2837, 0.805, 0.105], ["W", 0.7808, 0.4767, 0.0491], ["S", 0.4481, 0.1389, 0.9923], ["S", 0.4468, 0.1398, 0.104], ["W", 0.9511, 0.8037, 0.0486], ["S", 0.6155, 0.4742, 0.991], ["S", 0.6143, 0.4725, 0.1064], ["W", 0.9475, 0.306, 0.0492], ["S", 0.613, 0.9752, 0.9896], ["S", 0.6159, 0.9763, 0.1076], ["Sr", 0.052, 0.4521, 0.6038], ["Sr", 0.7868, 0.8503, 0.7743], ["Sr", 0.3716, 0.1313, 0.6251], ["Sr", 0.0435, 0.7903, 0.6055], ["O", 0.2394, 0.9805, 0.2257], ["O", 0.2637, 0.6848, 0.227], ["La", 0.6956, 0.3991, 0.5352], ["Sr", 0.6636, 0.8334, 0.3088], ["N", 0.5408, 0.6532, 0.4604], ["O", 0.8616, 0.3588, 0.4896], ["La", 0.4935, 0.2707, 0.7503], ["O", 0.9918, 0.8333, 0.7966], ["O", 0.0657, 0.0714, 0.2973], ["N", 0.5704, 0.9538, 0.2434], ["O", 0.5404, 0.9784, 0.4635], ["La", 0.8457, 0.5685, 0.7765], ["Sr", 0.559, 0.5354, 0.8584], ["O", 0.109, 0.678, 0.6711], ["N", 0.592, 0.1913, 0.5751], ["N", 0.1428, 0.7662, 0.8948], ["Sr", 0.7373, 0.4795, 0.654], ["O", 0.1336, 0.0353, 0.6616], ["O", 0.7409, 0.0412, 0.802], ["O", 0.7416, 0.4049, 0.3611], ["Sr", 0.323, 0.5351, 0.357], ["N", 0.8866, 0.1979, 0.6297], ["O", 0.242, 0.3254, 0.4075], ["O", 0.4578, 0.3437, 0.6754], ["La", 0.3686, 0.9018, 0.285], ["N", 0.3062, 0.5122, 0.8861], ["O", 0.0679, 0.4214, 0.328], ["O", 0.2268, 0.4763, 0.538], ["Sr", 0.6886, 0.2261, 0.8306], ["Sr", 0.2971, 0.2311, 0.2536], ["Sr", 0.2035, 0.2547, 0.7067], ["La", 0.0404, 0.6439, 0.497], ["Sr", 0.8972, 0.07, 0.2298], ["Sr", 0.0123, 0.8885, 0.3873], ["O", 0.824, 0.2412, 0.2344], ["N", 0.5533, 0.263, 0.2563], ["O", 0.6021, 0.5132, 0.7773], ["O", 0.7096, 0.7825, 0.8586], ["Sr", 0.7613, 0.0977, 0.523], ["O", 0.8894, 0.2617, 0.8782], ["O", 0.2821, 0.2324, 0.7878], ["O", 0.4323, 0.7831, 0.3443], ["N", 0.548, 0.3212, 0.4622], ["Sr", 0.0444, 0.4562, 0.2411], ["La", 0.9766, 0.5006, 0.8907], ["La", 0.1461, 0.5405, 0.7303], ["O", 0.9296, 0.912, 0.5693], ["N", 0.015, 0.0516, 0.8803], ["O", 0.4637, 0.5226, 0.2858], ["O", 0.7693, 0.0615, 0.3476], ["Sr", 0.5006, 0.6019, 0.7172], ["Sr", 0.0657, 0.0028, 0.4939], ["N", 0.7598, 0.7695, 0.236], ["N", 0.2788, 0.509, 0.6648], ["N", 0.072, 0.5598, 0.8153], ["La", 0.3384, 0.8659, 0.4054], ["Sr", 0.6884, 0.2254, 0.4262], ["Sr", 0.1171, 0.3031, 0.8312], ["La", 0.9926, 0.5678, 0.3557], ["O", 0.7941, 0.7204, 0.3452], ["O", 0.6429, 0.5742, 0.5922], ["Sr", 0.338, 0.7634, 0.6325], ["Sr", 0.0616, 0.1371, 0.5984], ["Sr", 0.3927, 0.4496, 0.5992], ["O", 0.2407, 0.0055, 0.4343], ["Sr", 0.0186, 0.1928, 0.3598], ["La", 0.7875, 0.0165, 0.8834], ["N", 0.4319, 0.0264, 0.8101], ["N", 0.3689, 0.6971, 0.7658], ["O", 0.15, 0.8111, 0.3413], ["O", 0.4311, 0.9894, 0.6773], ["Sr", 0.3946, 0.0681, 0.511], ["Sr", 0.4924, 0.6906, 0.2166], ["Sr", 0.8389, 0.1825, 0.7229], ["O", 0.6628, 0.8842, 0.702], ["Sr", 0.6866, 0.9033, 0.4195], ["Sr", 0.6937, 0.5666, 0.4162], ["Sr", 0.1032, 0.8622, 0.7187], ["Sr", 0.7327, 0.7393, 0.524], ["Sr", 0.4073, 0.735, 0.5135], ["O", 0.7816, 0.5075, 0.8601], ["Sr", 0.3712, 0.3932, 0.4832], ["La", 0.6834, 0.5233, 0.2825], ["O", 0.9112, 0.554, 0.5766], ["Sr", 0.3829, 0.2115, 0.3879], ["Sr", 0.0763, 0.3638, 0.4652], ["Sr", 0.0075, 0.8295, 0.269], ["O", 0.1625, 0.6175, 0.4274], ["N", 0.7337, 0.3366, 0.7431], ["O", 0.0591, 0.305, 0.7511], ["O", 0.4772, 0.0697, 0.3551], ["N", 0.9122, 0.7307, 0.4626], ["Sr", 0.2106, 0.023, 0.8366], ["La", 0.6092, 0.1528, 0.1986], ["Sr", 0.9214, 0.7847, 0.886], ["La", 0.6471, 0.0624, 0.6269], ["O", 0.1321, 0.2856, 0.2112], ["O", 0.8328, 0.7023, 0.6992], ["O", 0.5967, 0.863, 0.5769], ["La", 0.3003, 0.7309, 0.8424], ["O", 0.2786, 0.2017, 0.5525], ["La", 0.6978, 0.2074, 0.3105], ["N", 0.2349, 0.8166, 0.5487], ["N", 0.9114, 0.0851, 0.4584], ["O", 0.9226, 0.5728, 0.2765], ["La", 0.5103, 0.9361, 0.7503], ["Sr", 0.7578, 0.8172, 0.6362], ["H", 0.776, 0.7579, 0.2002], ["H", 0.2571, 0.7342, 0.1992], ["H", 0.2342, 0.9652, 0.1915], ["H", 0.153, 0.3124, 0.178], ["H", 0.3657, 0.5883, 0.9108], ["H", 0.0556, 0.1131, 0.9106], ["H", 0.2205, 0.8371, 0.9171], ["H", 0.255, 0.4307, 0.9099]]}, "definitions": "The barrier for holes is the channel's valence edge less the insulator's, and that for electrons is the insulator's conduction edge less the channel's. By our own rule, the glass's valence edge passes over one filled level for every 20 anions, which in oxides usually puts it 0.2 to 0.7 eV under the highest, and with nitrogen can put it further. Its conduction edge passes over up to as many empty levels that are spread over fewer than ten atoms.", "notes_on_the_results": {"caveats": ["Half or more of this design's stacks partly crystallised, so its mean barriers aren't those of a wholly amorphous insulator."], "why_null": "Most of this design's stacks have no gap, so charge can cross their interfaces and pin the line-up. The mean barriers are left null, as are those of each stack with no gap."}, "run_times": ["r²SCAN and HSE06 on the channel in our DFT code, 2 runs (3 to 12 atoms): 22 to 28 s each on 16 vCPUs (AMD EPYC, Intel Xeon).", "melt, quench and vibrations of the glass with PET-MAD, 6 runs (100 atoms): 1,282 to 2,159 s each on 4 vCPUs (AMD EPYC).", "r²SCAN relaxation of the glass in our DFT code, 6 runs (100 atoms): 199 to 1,052 s each on 16 vCPUs (AMD EPYC, Intel Xeon).", "levels of the glass in our DFT code, once with HSE06 and twice with dielectric-dependent PBE0, 6 runs (100 atoms): 358 to 987 s each on 16 vCPUs (AMD EPYC, Intel Xeon).", "melt and quench of the film with PET-MAD, 16 runs (119 atoms): 1,651 to 2,405 s each on 4 vCPUs (AMD EPYC).", "relaxation of the sheet on the film with PET-MAD and D3, 16 runs (155 atoms): 292 to 1,172 s each on 4 vCPUs (AMD EPYC).", "r²SCAN+rVV10 relaxation of the stack in our DFT code, 16 runs (155 atoms): 101 to 219 s each on 16 vCPUs (AMD EPYC, Intel Xeon)."]}